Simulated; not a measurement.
{"series": "Ions by the loss of MeCp from M(MeCp)Me, in the gas", "what_changes": "the central atom, M", "about": "These values are gathered from the members' own records, and the series may have further members that aren't given here. A pair of members is compared in the methods that have both. The methods disagree on it if two put it in opposite orders, each by more than any stated margin, and it's otherwise too close to tell if one is within that margin. Signs are counted likewise. A percentage is null where the mean size is within the margin. Agreement between methods doesn't show that they're right.", "quantities": [{"quantity": "the threshold at 0 K of dissociative attachment, with the electron on what is lost, in eV", "methods_and_checks": ["A threshold is the least energy that an electron has to bring for the parts at rest, with no barrier or resonance calculated, and a negative one means that the step gives out energy. Single points in PySCF, in a triple-zeta basis with diffuse functions (quadruple zeta for CCSD(T)), on ωB97X-D3(BJ) structures, with a shared spin–orbit shift and, unless the value is vertical, zero-point energy. A member may never have been made. Each ion has the lowest form that any start reached. Other isomers weren't searched for, and may lie lower. Thresholds of attachment aren't checked against measurements."], "members": [{"member": "e⁻ + Zr(MeCp)Me → ZrMe + MeCp⁻", "note": "The methods disagree on the spin of ZrMe: the quartet is lower in PBE0-D3(BJ) and r²SCAN-D4, by up to 0.15 eV. The relaxed ZrMe is taken as the doublet in every method. In the reference determinant of CCSD(T), ZrMe is a mixture of spins (⟨S²⟩ is 1.03, against 0.75 for a pure doublet), which makes CCSD(T) and B2GP-PLYP-D3(BJ) less sure.", "ωB97M-V": 2.83, "PBE0-D3(BJ)": 3.01, "r²SCAN-D4": 2.9, "B2GP-PLYP-D3(BJ)": 3.05, "CCSD(T)": 2.92}, {"member": "e⁻ + Hf(MeCp)Me → HfMe + MeCp⁻", "note": "In ωB97M-V, Hf(MeCp)Me is a mixture of spins (⟨S²⟩ is 0.40, against 0.00 for a pure singlet), and no energy is corrected for that.", "ωB97M-V": 2.7, "PBE0-D3(BJ)": 2.77, "r²SCAN-D4": 2.78, "B2GP-PLYP-D3(BJ)": 2.77, "CCSD(T)": 2.64}, {"member": "e⁻ + Pt(MeCp)Me → PtMe + MeCp⁻", "note": "The triplet of Pt(MeCp)Me lies too close to its singlet to be sure of its spin.", "ωB97M-V": 0.69, "PBE0-D3(BJ)": 0.86, "r²SCAN-D4": 1.08, "B2GP-PLYP-D3(BJ)": 1.07, "CCSD(T)": 1.0}, {"member": "e⁻ + Al(MeCp)Me → AlMe + MeCp⁻", "ωB97M-V": 0.24, "PBE0-D3(BJ)": 0.52, "r²SCAN-D4": 0.64, "B2GP-PLYP-D3(BJ)": 0.3, "CCSD(T)": 0.25}, {"member": "e⁻ + Ga(MeCp)Me → GaMe + MeCp⁻", "ωB97M-V": -0.49, "PBE0-D3(BJ)": -0.32, "r²SCAN-D4": -0.23, "B2GP-PLYP-D3(BJ)": -0.38, "CCSD(T)": -0.45}, {"member": "e⁻ + In(MeCp)Me → InMe + MeCp⁻", "ωB97M-V": -0.52, "PBE0-D3(BJ)": -0.43, "r²SCAN-D4": -0.32, "B2GP-PLYP-D3(BJ)": -0.47, "CCSD(T)": -0.52}], "agreement": {"margin": 0.05, "all methods": {"on_each_member's_sign": {"agree": 6, "disagree": 0}, "on_each_pair's_order": {"agree": 14, "disagree": 0, "too_close_to_tell": 1}}, "PBE0-D3(BJ) against ωB97M-V": {"on_each_member's_sign": {"agree": 6, "disagree": 0}, "on_each_pair's_order": {"agree": 14, "disagree": 0, "too_close_to_tell": 1}, "mean_difference": 0.16, "mean_absolute_difference_as_percent_of_the_mean_size": 12.9, "mean_absolute_difference_in_changes_between_members_as_percent_of_their_mean_size": 4.9}, "r²SCAN-D4 against ωB97M-V": {"on_each_member's_sign": {"agree": 6, "disagree": 0}, "on_each_pair's_order": {"agree": 14, "disagree": 0, "too_close_to_tell": 1}, "mean_difference": 0.233, "mean_absolute_difference_as_percent_of_the_mean_size": 18.7, "mean_absolute_difference_in_changes_between_members_as_percent_of_their_mean_size": 9.9}, "B2GP-PLYP-D3(BJ) against ωB97M-V": {"on_each_member's_sign": {"agree": 6, "disagree": 0}, "on_each_pair's_order": {"agree": 14, "disagree": 0, "too_close_to_tell": 1}, "mean_difference": 0.148, "mean_absolute_difference_as_percent_of_the_mean_size": 11.9, "mean_absolute_difference_in_changes_between_members_as_percent_of_their_mean_size": 8.1}, "CCSD(T) against ωB97M-V": {"on_each_member's_sign": {"agree": 6, "disagree": 0}, "on_each_pair's_order": {"agree": 14, "disagree": 0, "too_close_to_tell": 1}, "mean_difference": 0.065, "mean_absolute_difference_as_percent_of_the_mean_size": 6.8, "mean_absolute_difference_in_changes_between_members_as_percent_of_their_mean_size": 8.0}}}, {"quantity": "the threshold at 0 K of dissociative ionisation, in eV", "methods_and_checks": ["A threshold is the least energy that an electron has to bring for the parts at rest, with no barrier or resonance calculated, and a negative one means that the step gives out energy. Single points in PySCF, in a triple-zeta basis with diffuse functions (quadruple zeta for CCSD(T)), on ωB97X-D3(BJ) structures, with a shared spin–orbit shift and, unless the value is vertical, zero-point energy. A member may never have been made. Each ion has the lowest form that any start reached. Other isomers weren't searched for, and may lie lower. The check that follows covers only the members that are marked as within it. On 16 measured thresholds of dissociative ionisation (of halomethanes, three hydrides and three carbonyls), ωB97M-V is off by a mean of 0.25 eV (2.1%), which passes the limit of 3% that was set beforehand, as do its trends."], "members": [{"member": "e⁻ + Zr(MeCp)Me → ZrMe⁺ + MeCp + 2 e⁻", "ωB97M-V": 10.63, "PBE0-D3(BJ)": 10.64, "r²SCAN-D4": 10.54, "B2GP-PLYP-D3(BJ)": 10.79, "CCSD(T)": 10.86}, {"member": "e⁻ + Hf(MeCp)Me → HfMe⁺ + MeCp + 2 e⁻", "note": "In ωB97M-V, Hf(MeCp)Me is a mixture of spins (⟨S²⟩ is 0.40, against 0.00 for a pure singlet), and no energy is corrected for that. In ωB97M-V, HfMe⁺ is a mixture of spins (⟨S²⟩ is 0.33, against 0.00 for a pure singlet), and no energy is corrected for that.", "ωB97M-V": 10.68, "PBE0-D3(BJ)": 10.65, "r²SCAN-D4": 10.59, "B2GP-PLYP-D3(BJ)": 10.79, "CCSD(T)": 10.77}, {"member": "e⁻ + Pt(MeCp)Me → PtMe⁺ + MeCp + 2 e⁻", "note": "ωB97M-V is 0.46 eV from CCSD(T) for this value, so the main value is unsure. The triplet of Pt(MeCp)Me lies too close to its singlet to be sure of its spin. Its own record has more doubts."}, {"member": "e⁻ + Al(MeCp)Me → AlMe⁺ + MeCp + 2 e⁻", "ωB97M-V": 9.58, "PBE0-D3(BJ)": 9.71, "r²SCAN-D4": 9.69, "B2GP-PLYP-D3(BJ)": 9.63, "CCSD(T)": 9.76}, {"member": "e⁻ + Ga(MeCp)Me → GaMe⁺ + MeCp + 2 e⁻", "ωB97M-V": 8.92, "PBE0-D3(BJ)": 8.94, "r²SCAN-D4": 8.99, "B2GP-PLYP-D3(BJ)": 9.03, "CCSD(T)": 9.09}, {"member": "e⁻ + In(MeCp)Me → InMe⁺ + MeCp + 2 e⁻", "ωB97M-V": 8.48, "PBE0-D3(BJ)": 8.41, "r²SCAN-D4": 8.44, "B2GP-PLYP-D3(BJ)": 8.51, "CCSD(T)": 8.55}]}, {"quantity": "the threshold at 0 K of dissociative attachment, with the electron on what remains, in eV", "methods_and_checks": ["A threshold is the least energy that an electron has to bring for the parts at rest, with no barrier or resonance calculated, and a negative one means that the step gives out energy. Single points in PySCF, in a triple-zeta basis with diffuse functions (quadruple zeta for CCSD(T)), on ωB97X-D3(BJ) structures, with a shared spin–orbit shift and, unless the value is vertical, zero-point energy. A member may never have been made. Each ion has the lowest form that any start reached. Other isomers weren't searched for, and may lie lower. Thresholds of attachment aren't checked against measurements."], "members": [{"member": "e⁻ + Zr(MeCp)Me → ZrMe⁻ + MeCp", "note": "In the reference determinant of B2GP-PLYP-D3(BJ), ZrMe⁻ is a mixture of spins (⟨S²⟩ is 2.21, against 2.00 for a pure triplet), which makes B2GP-PLYP-D3(BJ) less sure.", "ωB97M-V": 3.81, "PBE0-D3(BJ)": 3.86, "r²SCAN-D4": 3.71, "B2GP-PLYP-D3(BJ)": 4.1, "CCSD(T)": 3.89}, {"member": "e⁻ + Hf(MeCp)Me → HfMe⁻ + MeCp", "note": "In ωB97M-V, Hf(MeCp)Me is a mixture of spins (⟨S²⟩ is 0.40, against 0.00 for a pure singlet), and no energy is corrected for that.", "ωB97M-V": 4.33, "PBE0-D3(BJ)": 4.1, "r²SCAN-D4": 3.99, "B2GP-PLYP-D3(BJ)": 4.39, "CCSD(T)": 4.18}, {"member": "e⁻ + Pt(MeCp)Me → PtMe⁻ + MeCp", "note": "The triplet of Pt(MeCp)Me lies too close to its singlet to be sure of its spin.", "ωB97M-V": 1.09, "PBE0-D3(BJ)": 1.02, "r²SCAN-D4": 0.96, "B2GP-PLYP-D3(BJ)": 1.15, "CCSD(T)": 1.0}, {"member": "e⁻ + In(MeCp)Me → InMe⁻ + MeCp", "ωB97M-V": 0.97, "PBE0-D3(BJ)": 0.9, "r²SCAN-D4": 0.88, "B2GP-PLYP-D3(BJ)": 1.08, "CCSD(T)": 0.98}], "agreement": {"margin": 0.05, "all methods": {"on_each_member's_sign": {"agree": 4, "disagree": 0}, "on_each_pair's_order": {"agree": 5, "disagree": 0, "too_close_to_tell": 1}}, "PBE0-D3(BJ) against ωB97M-V": {"on_each_member's_sign": {"agree": 4, "disagree": 0}, "on_each_pair's_order": {"agree": 6, "disagree": 0}, "mean_difference": -0.08, "mean_absolute_difference_as_percent_of_the_mean_size": 4.1, "mean_absolute_difference_in_changes_between_members_as_percent_of_their_mean_size": 6.6}, "r²SCAN-D4 against ωB97M-V": {"on_each_member's_sign": {"agree": 4, "disagree": 0}, "on_each_pair's_order": {"agree": 6, "disagree": 0}, "mean_difference": -0.165, "mean_absolute_difference_as_percent_of_the_mean_size": 6.5, "mean_absolute_difference_in_changes_between_members_as_percent_of_their_mean_size": 6.1}, "B2GP-PLYP-D3(BJ) against ωB97M-V": {"on_each_member's_sign": {"agree": 4, "disagree": 0}, "on_each_pair's_order": {"agree": 6, "disagree": 0}, "mean_difference": 0.13, "mean_absolute_difference_as_percent_of_the_mean_size": 5.1, "mean_absolute_difference_in_changes_between_members_as_percent_of_their_mean_size": 5.8}, "CCSD(T) against ωB97M-V": {"on_each_member's_sign": {"agree": 4, "disagree": 0}, "on_each_pair's_order": {"agree": 5, "disagree": 0, "too_close_to_tell": 1}, "mean_difference": -0.0375, "mean_absolute_difference_as_percent_of_the_mean_size": 3.2, "mean_absolute_difference_in_changes_between_members_as_percent_of_their_mean_size": 6.2}}}]}